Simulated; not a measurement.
{"formula": "TaS2Br2", "space_group": "P-1", "property": "one free layer's structure and bands, and the energy to peel it off the crystal", "method": {"name": "r²SCAN+rVV10, with HSE06 for the gap that is marked so", "program": "dft", "known_error": "In our tests its exfoliation energies lay within the wide scatter of measurements for three crystals and 35% under the one measurement for a fourth, the gaps of 11 monolayers were on average a fifth narrower than tunnelling spectra give on a substrate (which itself narrows them), and the ionisation energies of three dichalcogenides were within 0.15 eV of the usual values on a substrate, so that with the narrow gaps their affinities came out 0.4 to 0.6 eV too large, while wide-gap BN's ionisation energy was 1.5 eV too small. Those tests were all without HSE06."}, "notes": ["Here k is in the reciprocal vectors of the layer's cell.", "The layer's other figures leave out spin–orbit coupling.", "The shortest contact between the crystal's layers is S–Br.", "The layer was relaxed with about 14 Å of vacuum between its images, keeping its symmetry, and wasn't tested for distortions or unstable vibrations. Its cell is converged to about 0.3% by its stress, with any steps made between relaxations in fixed cells.", "The space group and the ground state are the bulk crystal's, as are the sizes of the errors in the later notes, though their warnings about the method hold for the layer too.", "The remaining notes are on the crystal's structure and ground state.", "The gap in r²SCAN+rVV10 is typically 20 to 30% too narrow, by our tests."], "caution": "Some of these results are doubtful; see the notes after them.", "values": {"exfoliation_energy_meV_per_Å2": 14.4, "exfoliation_energy_meV_per_atom": 54, "layer_band_gap_eV": 1.88, "layer_gap_is_direct": null, "layer_least_direct_gap_eV": 1.9, "layer_least_direct_gap_at": "k = (0.5, −0.5)", "layer_band_gap_hse06_eV": 2.61, "layer_band_gap_with_spin_orbit_eV": 1.85, "layer_ionisation_energy_eV": 5.64, "layer_electron_affinity_eV": 3.76, "layer_magnetic_order": "none", "layer_thickness_between_outermost_nuclei_Å": 4.07, "layer_strain_when_freed_percent": 0.0, "layer_spacing_in_the_crystal_Å": 6.54, "shortest_contact_between_layers_Å": 3.62}, "structure": {"free_layer": {"layer_group_in_its_standard_setting": "c2/m11", "cell": {"a": 6.546, "b": 6.546, "gamma": 119.63}, "columns": ["element", "x", "y", "height_Å"], "atoms": [["Ta", 0.125, 0.875, 0.0], ["Ta", 0.875, 0.125, 0.0], ["S", 0.029, 0.029, -2.036], ["S", 0.2791, 0.2791, -0.856], ["S", 0.7209, 0.7209, 0.856], ["S", 0.971, 0.971, 2.036], ["Br", 0.4824, 0.8925, -1.538], ["Br", 0.8925, 0.4824, -1.538], ["Br", 0.1075, 0.5176, 1.538], ["Br", 0.5176, 0.1075, 1.538]], "relaxed_in": "r²SCAN+rVV10"}, "bulk_crystal": {"cell": {"a": 6.542, "b": 6.549, "c": 7.273, "alpha": 90.3, "beta": 112.22, "gamma": 119.63}, "sites": [["Ta", "2i", 0.1261, 0.3762, 0.0008], ["S", "2i", 0.1466, 0.562, 0.312], ["S", "2i", 0.2038, 0.741, 0.8666], ["Br", "2i", 0.2402, 0.0835, 0.2337], ["Br", "2i", 0.3495, 0.3229, 0.7661]], "relaxed_in": "r²SCAN+rVV10", "starting_structure": "a calculated one, made by putting other elements into a structure from the Materials Project or the Crystallography Open Database and relaxing it with the learned potential PET-OMat"}}, "ground_state": {"method": "r²SCAN+rVV10", "program": "dft", "energy_above_hull_meV_per_atom": 22, "magnetic_order": "none"}, "notes_on_the_results": {"notes": ["The layer's gap comes out indirect, with its valence top at a point near k = (0.33, −0.33) and its conduction bottom at k = (0.5, −0.5), but by under 0.1 eV, too little for the method to settle.", "In HSE06, by the DFT code, at the same positions and without spin–orbit coupling, the layer's gap is 2.61 eV, direct or nearly so. The crystal's gap in HSE06 is 2.40 eV.", "In the DFT code's r²SCAN+rVV10, the layer's gap is 1.85 eV with spin–orbit coupling and 1.88 eV without."]}, "run_times": {"this_property": ["r²SCAN+rVV10 single point, 11 runs (10 atoms): from 11 s (9 k-points, cell with vacuum) to 25 s (80 k-points) on 4 vCPUs (Intel Xeon), summing to 3.6 min.", "r²SCAN+rVV10 relaxation in a fixed cell, 4 runs (10 atoms, 16 k-points, cell with vacuum): from 10 s (7 steps) to 12 s (6 steps) on 16 vCPUs (Intel Xeon), summing to 45 s.", "r²SCAN+rVV10 single point with band energies, 4 runs (10 atoms, cell with vacuum): from 9 s (12 k-points, bands at 42 k-points) to 22 s (16 k-points, bands at 60 k-points) on 16 vCPUs (Intel Xeon), summing to 64 s.", "HSE06 single point with band energies (10 atoms, 12 k-points, bands at 3 k-points, cell with vacuum): 24 s on 32 vCPUs (Intel Xeon).", "HSE06 single point with band energies (10 atoms, 48 k-points, bands at 4 k-points): 26 s on 16 vCPUs (Intel Xeon).", "r²SCAN+rVV10+SOC single point with band energies (10 atoms, 9 k-points, bands at 13 k-points, cell with vacuum): 13 s on 16 vCPUs (Intel Xeon).", "Together these used 67 vCPU-minutes."]}}